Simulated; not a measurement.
{"formula": "Y2ZnSe4", "space_group": "Fd-3m", "property": "Seebeck coefficient against doping and temperature", "of": {"carriers": "holes"}, "method": {"name": "Boltzmann equation at a constant relaxation time, on r²SCAN's bands with spin–orbit coupling and without rVV10", "program": "The DFT code and BoltzTraP2 26.3.1", "known_error": "In our tests on 18 doped crystals with gaps under 1 eV in r²SCAN, it missed 76 measured coefficients by 24 μV/K in the median, and nine in ten by under 100."}, "notes": ["BoltzTraP2 interpolated the bands from 27 k-points that symmetry leaves distinct, and misses further points near the edges by about 1 meV.", "The undoped values hang on the gap, and the coefficient above all on the assumption that electrons and holes have the same relaxation time. At 300 K they hold only for a perfect crystal, since a real one's defects can outnumber so few carriers. At 300 K the coefficient can be tens of μV/K off, since the sums count no state over 18 kT from the Fermi level.", "Each mass is that of one parabolic band with as many holes and the same conductivity or Seebeck coefficient. Those are of the holes alone, and count the undoped crystal's own among them.", "While one sign of carrier conducts, the coefficient depends on how the relaxation time changes with energy, and not on its length. The second set of values has scattering in proportion to the density of states, which in doped crystals missed measurements by more, nearly always falling short, and sometimes had the wrong sign.", "The highest power factor is sought among the dopings of 10¹⁷ to 10²¹ per cm³ that give the coefficient the carriers' own sign, and leave the Fermi level within 0.5 eV of the gap.", "Doping only moves the Fermi level in the static crystal's bands, which is crude at 10²¹ per cm³. Phonon drag and polarons are left out, and whether the crystal can be so doped or so heated isn't calculated.", "The remaining notes are on the crystal's structure and ground state.", "A real form can lie above another if it is made at high pressure or temperature. DFT can also misrank two forms, as r²SCAN puts rutile above anatase, and hcp Co above bcc."], "caution": "Some of these results are doubtful; see the notes after them.", "values": {"net_doping_per_cm3": [1e+18, 1e+19, 1e+20, 1e+21], "seebeck_coefficient_microvolt_per_K": {"300 K": [500, 304, 129, 37], "600 K": [469, 395, 208, 74], "900 K": [-82, 352, 261, 105]}, "seebeck_coefficient_with_scattering_by_density_of_states_microvolt_per_K": {"300 K": [444, 251, 88, 3], "600 K": [-91, 323, 151, 18], "900 K": [-313, -93, 185, 40]}, "conductivity_over_relaxation_time_1e18_per_ohm_m_s": {"300 K": [0.038, 0.38, 3.6, 27], "600 K": [0.04, 0.35, 3.3, 26], "900 K": [0.23, 0.36, 3.0, 24]}, "undoped_seebeck_coefficient_microvolt_per_K": {"300 K": -452, "600 K": -234, "900 K": -165}, "undoped_seebeck_coefficient_with_scattering_by_density_of_states_microvolt_per_K": {"300 K": -840, "600 K": -440, "900 K": -306}, "undoped_conductivity_over_relaxation_time_1e18_per_ohm_m_s": {"300 K": 7.4e-05, "600 K": 0.028, "900 K": 0.25}, "undoped_carriers_of_each_sign_per_cm3": {"300 K": 440000000000000.0, "600 K": 1.8e+17, "900 K": 1.9e+18}, "fermi_level_below_the_valence_band_top_eV": {"300 K": [-0.09, -0.02, 0.06, 0.28], "600 K": [-0.23, -0.11, 0.03, 0.27], "900 K": [-0.33, -0.22, -0.03, 0.24]}, "conductivity_mass_in_electron_masses": {"300 K": [0.74, 0.74, 0.77, 1.0], "600 K": [0.81, 0.81, 0.84, 1.1], "900 K": [0.91, 0.91, 0.94, 1.2]}, "seebeck_mass_in_electron_masses": {"300 K": [1.0, 1.1, 1.1, 1.2], "600 K": [1.1, 1.1, 1.1, 1.3], "900 K": [1.1, 1.1, 1.2, 1.3]}, "highest_power_factor_over_relaxation_time_1e10_W_per_m_K2_s": {"300 K": 6.1, "600 K": 16, "900 K": 28}, "doping_at_that_power_factor_per_cm3": {"300 K": 9e+19, "600 K": 3e+20, "900 K": 5e+20}, "seebeck_coefficient_at_that_power_factor_microvolt_per_K": {"300 K": 137, "600 K": 136, "900 K": 143}, "gap_of_these_bands_eV": 0.51}, "structure": {"origin_choice": 2, "cell": {"a": 11.412}, "sites": [["Y", "16c", 0, 0, 0], ["Zn", "8b", 0.375, 0.375, 0.375], ["Se", "32e", 0.2492, 0.2492, 0.2492]], "relaxed_in": "r²SCAN+rVV10", "starting_structure": "a calculated one from the Materials Project"}, "ground_state": {"method": "r²SCAN+rVV10", "program": "dft", "energy_above_hull_meV_per_atom": 47, "magnetic_order": "none"}, "notes_on_the_results": {"notes": ["The undoped crystal's own electrons and holes change the coefficient by 10 μV/K or more up to 10¹⁸ per cm³ at 600 K and up to 10¹⁹ at 900 K, and the second set's often at heavier doping and lower temperature too. Those values, of which some even have their sign reversed, hang on the gap, and on giving electrons and holes the same relaxation time. r²SCAN usually makes a gap too narrow. HSE06 gives these bands a gap of 0.91 eV.", "The bands have a gap of 0.51 eV, against a gap of 0.64 eV without spin–orbit coupling.", "Within 0.3 eV of their top, the valence bands have maxima at Γ (one valley, shared by 2 bands).", "The remaining notes are on the crystal's structure and ground state.", "Another structure of this formula, one built by analogy with a form of Y₂ZnS₄, in space group Pnma, lies 24 meV per atom below the crystal.", "At its size, the gap in r²SCAN+rVV10 is typically 20 to 40% too narrow, by our tests, and can be under half the real one."]}, "run_times": {"this_property": ["r²SCAN single point, 2 runs (14 atoms): 7 s (3×3×3 k-mesh) and 12 s (5×5×5 k-mesh) on 4 vCPUs (AMD EPYC).", "r²SCAN single point with band energies, 2 runs (14 atoms, 4×4×4 k-mesh): 11 s (bands at 2 k-points) and 21 s (bands at 32 k-points) on 4 vCPUs (AMD EPYC).", "r²SCAN+SOC single point with band energies, 3 runs (14 atoms, 4×4×4 k-mesh): from 12 s (bands at 10 k-points) to 24 s (bands at 31 k-points) on 16 vCPUs (AMD EPYC), summing to 49 s.", "BoltzTraP2, band interpolation and Boltzmann transport (14 atoms, 7 bands, 27 irreducible k-points): 3 s on 4 vCPUs (AMD EPYC).", "BoltzTraP2, band interpolation and search for valleys (14 atoms, 7 bands, 27 irreducible k-points): 2 s on 4 vCPUs (AMD EPYC).", "Together these used 17 vCPU-minutes."]}}